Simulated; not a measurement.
{"formula": "Mn2Fe3Ti(PO4)6", "space_group": "P1", "property": "band gap", "method": {"name": "HSE06, without phonons or spin–orbit coupling", "program": "dft", "known_error": "In our tests on 44 magnetic insulators of 3d metals, HSE06 missed the measured gap, mostly an edge of absorption, by 0.7 eV on average, and was usually too wide."}, "notes": ["The least direct gap is taken within one spin.", "HSE06 can hold up moments and open a false gap in a compound that is really a metal, as many with one d electron or a mixed valence are.", "Coordinates of k are in the reciprocal axes of the conventional cell.", "The remaining notes are on the crystal's structure and ground state.", "r²SCAN+U can choose the wrong magnetic order, or give one to a crystal that really has none.", "With a U, an order of the d orbitals can distort a crystal far more than it really does."], "caution": "The crystal's structure or ground state is in some doubt; see the notes after the results.", "structure": {"cell": {"a": 8.408, "b": 8.43, "c": 8.569, "alpha": 119.21, "beta": 90.99, "gamma": 118.93}, "sites": [["Mn", "1a", 0, 0, 0], ["Mn", "1a", 0.4991, 0.0021, 0.5034], ["Fe", "1a", 0.1436, 0.7007, 0.8471], ["Fe", "1a", 0.3602, 0.2922, 0.6478], ["Fe", "1a", 0.8591, 0.2967, 0.1509], ["Ti", "1a", 0.6423, 0.7075, 0.3532], ["P", "1a", 0.0422, 0.7965, 0.2465], ["P", "1a", 0.2522, 0.5049, 0.4582], ["P", "1a", 0.4506, 0.2064, 0.9605], ["P", "1a", 0.5524, 0.7898, 0.0391], ["P", "1a", 0.7526, 0.4922, 0.5414], ["P", "1a", 0.961, 0.1978, 0.7491], ["O", "1a", 0.0417, 0.8289, 0.0812], ["O", "1a", 0.0914, 0.3218, 0.2644], ["O", "1a", 0.1151, 0.1699, 0.6813], ["O", "1a", 0.1925, 0.6315, 0.613], ["O", "1a", 0.2394, 0.9711, 0.4012], ["O", "1a", 0.25, 0.0386, 0.9537], ["O", "1a", 0.3246, 0.3983, 0.509], ["O", "1a", 0.3929, 0.8141, 0.9958], ["O", "1a", 0.4123, 0.6785, 0.4319], ["O", "1a", 0.4353, 0.1662, 0.7647], ["O", "1a", 0.4979, 0.4339, 0.1166], ["O", "1a", 0.5153, 0.5707, 0.8899], ["O", "1a", 0.5728, 0.8335, 0.2388], ["O", "1a", 0.5932, 0.3185, 0.563], ["O", "1a", 0.6057, 0.1799, 0.0098], ["O", "1a", 0.6811, 0.5992, 0.4831], ["O", "1a", 0.7534, 0.9665, 0.0525], ["O", "1a", 0.76, 0.0178, 0.5938], ["O", "1a", 0.8197, 0.3762, 0.3894], ["O", "1a", 0.8816, 0.8155, 0.3162], ["O", "1a", 0.9128, 0.6824, 0.7341], ["O", "1a", 0.9539, 0.1678, 0.9169], ["O", "1a", 0.9976, 0.4186, 0.8119], ["O", "1a", 0.999, 0.5715, 0.1743]], "relaxed_in": "r²SCAN+U (U = 1.7 eV on Mn, 2.5 eV on Fe and 1.4 eV on Ti)", "starting_structure": "a calculated one from the Materials Project"}, "values": {"band_gap_eV": 1.16, "gap_type": "indirect", "valence_top_at": "Γ", "conduction_bottom_at": "zone-boundary point k = (0.5, 0, 0)", "least_direct_gap_eV": 1.23, "least_direct_gap_at": "Γ", "sizes_of_the_largest_moments_within_atomic_spheres_μB": {"Mn": 4.29, "Fe": 4.02, "O": 0.1}}, "ground_state": {"method": "r²SCAN+U", "program": "dft", "energy_above_hull_meV_per_atom": 27, "band_gap_eV": 0.09, "magnetic_order": "ferrimagnetic", "kind_of_order_is_decided_in_this_method": false}, "notes_on_the_results": {"notes": ["Both edges belong to the majority spin.", "The remaining notes are on the crystal's structure and ground state.", "The crystal's relaxation began in space group R3 with 36 atoms in the primitive cell, and didn't keep that symmetry.", "The magnetic order is undecided, since the lowest states are too close to rank with confidence."]}, "run_times": {"this_property": ["HSE06 single point with band energies, 2 runs (36 atoms, 3×3×3 k-mesh, spin-polarised): 1.8 min (bands at 8 k-points) and 2.0 min (bands at 7 k-points) on 32 vCPUs (AMD EPYC)."]}}